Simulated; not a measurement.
{"formula": "InVO4", "space_group": "Cmcm", "property": "the elastic constants, and the bulk, shear and Young's moduli", "method": {"name": "small strains, starting from the crystal as relaxed in PBE+U (U = 2.4 eV on V)", "program": "our DFT code", "run_in": "PBE+U", "as_run": ["Our DFT code strained the relaxed crystal, in PBE+U."], "by_quantity": ["bulk modulus: PBE+U, Hill's mean"], "in_general": "The cell is strained slightly along each independent direction, its atoms are relaxed, and the elastic constants are read from the stresses, in the ground state's own method and magnetic order. The moduli are Hill's means for a dense polycrystal at 0 K. They say how a perfect crystal gives at first, and nothing of when it yields or breaks. Our DFT code, VASP or ABINIT gives the forces and stresses, and our own scripts fit the constants to them. Outside our DFT code they also relax the atoms, and they correct VASP's stress for its cutoff."}, "notes": ["Our DFT code strained the relaxed crystal, in PBE+U."], "structure": {"cell": {"a": 5.795, "b": 8.703, "c": 6.74}, "sites": [["In", "4a", 0, 0, 0], ["V", "4c", 0, 0.3566, 0.25], ["O", "8f", 0, 0.2453, 0.048], ["O", "8g", 0.2435, 0.9716, 0.25]], "relaxed_in": "PBE+U (U = 2.4 eV on V)", "starting_structure": "a measured one from the Crystallography Open Database"}, "values": {"bulk_modulus_in_GPa": 78, "shear_modulus_in_GPa": 40, "Young's_modulus_in_GPa": 103}, "notes_on_the_results": {"notes": ["Elastic constants in GPa (atoms relaxed under strains of about 1%, x along a and y in the plane of a and b): C₁₁ = 190, C₁₂ = 61.8, C₁₃ = 65.1, C₂₂ = 98.8, C₂₃ = 36.4, C₃₃ = 131, C₄₄ = 43.2, C₅₅ = 43.5, C₆₆ = 33.7.", "A polycrystal, by Hill's mean: bulk modulus 78.0 GPa, shear modulus 40.3 GPa, Young's modulus 103 GPa, Poisson's ratio 0.28."]}, "run_times": {"this_calculation": ["Our DFT code, PBE+U relaxation in a fixed cell for the elastic constants, 6 runs (12 atoms, 128 k-points): from 10 s (5 steps) to 28 s (6 steps) on 16 vCPUs, summing to 99 s.", "Our DFT code, PBE+U relaxation in a fixed cell for the elastic constants (12 atoms, 128 k-points, 1 step): 8 s on 4 vCPUs (AMD EPYC).", "Together these used 27 vCPU-minutes."]}}